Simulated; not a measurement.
{"material": "amorphous SiO₂/largely crystalline HfO₂ with an oxide layer of 75% Lu and 25% P", "family": "dipole layers between amorphous silica and largely crystalline hafnia", "design": {"dopant": "Lu", "codopant": "P", "share": 25}, "added_cations_1e14_per_cm2": {"Lu": 5.44, "P": 1.81}, "method": "Learned potentials made this structure. NEP89 quenched the two films, and PET-MAD relaxed them, and then, with every mass set to 25 u, melted the middle of the stack at 5000 K, held it at 3200 K for 4.5 ps, cooled it to 1400 K in 9 ps and then to 100 K, and relaxed it. r²SCAN at 500 eV (PAW, Γ point, dipole correction) then relaxed it for up to 12 steps, towards 0.12 eV/Å. Atoms tagged 0 stayed where the potentials put them, and those tagged 2 moved as one body. The undoped stacks' and crystalline oxides' values were calculated beforehand in the DFT code, with the same PAW files. A threshold shift is the vacuum step of a blank, which is the same stack with a layer of HfO₂, less this stack's. In trials with P alone, no chain of bonds joined the silica to the hafnia in 3 of 16 cells. The shift of such a cell is that of two separate faces with the oxide between them, and not of a bonded gate stack.", "check_against_measurements": "This method missed its check: for six elements, differences between mean shifts were 0.32 V off, where 0.25 was allowed and predicting no change gives 0.44. That supports a large change's direction, and not its size. The other quantities are unchecked. No measured shift was compared for Lu. No measured shift was compared for P.", "limits": "There is no silicon channel, gate metal or fixed charge, and the layer was put at the interface by hand. The potentials have no explicit long-range electrostatics. PET-MAD's energies favour large dipoles more than r²SCAN's do, so it probably exaggerates differences between layers. The slab's free faces can set its gap. The melt's height is fixed by an assumed volume for each oxide, which the added thickness mostly repeats.", "note": "This is one small glass. Its step scatters from glass to glass by 0.6 to 1.2 V, depending on the layer, so only the mean of many is a prediction. A state's shares are as the DFT code divides it among the atoms, and another division would give other shares.", "zero_of_the_shifts": "The blank only adds HfO₂ to HfO₂, which should shift nothing, yet its vacuum step lies 0.26 ± 0.05 V from that of the stack with no layer, for an unknown cause. So the zero of these shifts is unsure by about that much, and those from the blank were mostly more negative than the measured ones.", "threshold_shift_of_all_cells_V": {"mean": -0.301, "standard_error": 0.088, "cells": 125, "mean_from_the_stack_with_no_layer": -0.046}, "r2SCAN": {"vacuum_step_hafnia_less_silica_eV": 0.975, "slab_gap_eV": 3.25, "highest_filled_state_shares": {"O": 0.94, "Si": 0.0, "Hf": 0.06, "Lu": 0.0, "P": 0.0}, "lowest_empty_state_shares": {"O": 0.66, "Si": 0.24, "Hf": 0.01, "Lu": 0.09, "P": 0.0}, "threshold_shift_V": -1.891, "largest_force_left_eV_per_angstrom": 0.708, "dopants": {"Lu": {"effective_coordination_number": 4.73, "oxygen_bond_angstrom": 2.166, "share_of_its_oxygens_on_Si": 0.57, "share_of_its_oxygens_on_Hf": 0.35}, "P": {"effective_coordination_number": 3.99, "oxygen_bond_angstrom": 1.536, "share_of_its_oxygens_on_Si": 0.0, "share_of_its_oxygens_on_Hf": 0.62}}, "Si_O_Si_bridges": 40, "oxygens_on_one_Si": 16, "O_O_bonds": 0}, "structure_from_the_learned_potentials": {"cell_angstrom": [10.5, 10.5, 30.0], "elements": "O O O O O O O O O O Si O O Si O Si O Si Si Si O O Si O Si Si O O O O O O O O O Si Si Si Si O O O O Si Si Si Si O O O O O O Si O Si Si Si O Si Si O O O Si O O O O O O O O O Hf O O Hf O O O O Hf Hf O Hf Hf O O O O O O O Hf Hf Hf O O O Hf O O O O Hf O O O O O Hf Hf O O O O Hf O O O Hf Hf O O Hf Hf O O O Hf O Hf O O Hf Hf O Hf O Hf O O O O O O Lu O Lu Lu O O Lu Lu O Lu P O O O O P O O O", "tags": "1111110101100110011011001100011111101000000011001010110101000101010000002122121222221111211211111221122111122212122222112121221122222111112122111111111111111111111111", "positions_angstrom": [[2.08, 6.162, 15.145], [5.804, 4.656, 12.831], [9.338, 10.04, 11.006], [1.132, 0.558, 10.372], [10.001, 5.233, 11.326], [2.276, 2.387, 11.666], [4.453, 9.65, 7.035], [5.515, 10.428, 13.567], [8.537, 1.467, 6.586], [8.214, 7.029, 10.892], [4.482, 5.544, 12.449], [7.376, 3.233, 5.273], [0.946, 4.693, 7.275], [3.372, 2.899, 12.711], [5.634, 0.215, 10.889], [6.876, 3.673, 9.197], [5.668, 2.308, 6.798], [4.713, 0.416, 12.276], [1.137, 2.18, 10.588], [7.638, 4.477, 6.314], [7.619, 4.543, 10.335], [6.956, 2.15, 9.824], [7.037, 1.801, 6.058], [3.736, 7.984, 9.094], [9.635, 2.383, 18.792], [10.335, 10.267, 9.808], [4.227, 7.091, 6.687], [0.634, 2.072, 6.867], [2.06, 8.692, 7.168], [7.616, 9.154, 12.511], [3.286, 4.49, 12.498], [4.437, 6.035, 10.897], [4.795, 2.143, 12.265], [10.243, 2.707, 11.292], [8.458, 3.996, 13.044], [10.15, 5.696, 7.299], [7.136, 7.797, 11.846], [1.544, 3.213, 7.604], [5.978, 0.838, 9.446], [6.539, 0.26, 5.682], [0.088, 8.867, 9.001], [5.784, 6.479, 8.664], [7.687, 3.846, 7.812], [4.573, 2.698, 7.924], [2.637, 7.302, 14.186], [4.932, 7.174, 9.881], [0.469, 8.68, 7.419], [9.09, 5.178, 6.174], [5.886, 8.079, 10.827], [5.279, 3.87, 8.839], [1.619, 7.959, 13.172], [10.352, 9.984, 6.643], [3.209, 10.443, 12.382], [8.73, 10.325, 12.492], [9.738, 0.863, 8.773], [9.963, 3.961, 12.353], [5.798, 6.813, 7.056], [8.887, 5.703, 10.286], [4.536, 1.378, 8.88], [9.944, 0.983, 7.173], [3.575, 8.362, 7.505], [4.097, 6.779, 13.475], [6.461, 5.6, 6.228], [8.927, 3.918, 18.896], [6.073, 9.755, 6.898], [3.15, 2.578, 14.25], [9.519, 5.755, 8.792], [6.605, 8.215, 6.746], [3.15, 3.108, 7.264], [6.627, 10.364, 8.314], [1.504, 2.949, 9.192], [10.481, 7.232, 6.902], [4.703, 1.312, 22.909], [1.537, 9.943, 18.756], [1.2, 8.033, 24.299], [1.198, 9.287, 22.716], [8.068, 6.559, 17.628], [6.449, 5.448, 23.198], [2.767, 0.238, 21.024], [1.203, 6.561, 22.911], [6.449, 4.074, 24.669], [8.196, 9.289, 22.716], [9.95, 5.45, 23.199], [4.702, 2.781, 24.3], [5.915, 5.101, 16.045], [1.42, 4.125, 20.517], [2.463, 9.254, 17.017], [9.878, 4.999, 21.011], [8.2, 6.564, 22.909], [6.109, 2.766, 20.426], [0.69, 2.428, 19.415], [1.203, 4.036, 22.719], [2.758, 7.442, 17.623], [6.437, 10.328, 21.159], [1.371, 3.122, 15.01], [1.307, 9.058, 20.636], [2.66, 1.17, 19.186], [2.952, 1.634, 24.726], [2.95, 4.075, 24.677], [0.658, 1.36, 14.884], [7.846, 3.596, 20.68], [9.945, 1.635, 24.726], [2.952, 6.885, 24.727], [6.563, 5.212, 21.04], [0.88, 4.028, 16.613], [6.959, 8.392, 18.08], [3.14, 3.031, 19.859], [6.45, 9.325, 24.674], [8.2, 1.317, 22.9], [4.7, 6.564, 22.907], [1.052, 5.319, 18.998], [9.948, 0.199, 23.2], [4.8, 4.258, 20.468], [6.449, 6.882, 24.726], [9.95, 6.885, 24.725], [4.706, 9.288, 22.714], [4.697, 4.036, 22.718], [2.95, 0.199, 23.199], [4.548, 0.438, 19.294], [9.56, 1.531, 17.444], [1.199, 1.312, 22.916], [4.605, 9.367, 20.592], [4.702, 8.033, 24.298], [7.292, 10.329, 18.473], [2.95, 9.326, 24.668], [8.2, 2.783, 24.295], [8.23, 10.103, 20.359], [5.284, 4.852, 18.54], [8.2, 4.041, 22.713], [6.455, 1.632, 24.723], [8.199, 8.033, 24.3], [9.948, 4.077, 24.67], [6.452, 0.196, 23.198], [3.012, 5.201, 21.11], [0.24, 7.491, 20.278], [1.934, 5.688, 17.106], [9.697, 6.247, 19.34], [5.476, 8.184, 19.279], [1.2, 2.785, 24.303], [10.428, 6.806, 17.253], [2.951, 5.447, 23.203], [9.945, 9.326, 24.671], [10.089, 10.296, 21.09], [3.286, 0.641, 17.192], [8.745, 8.588, 16.43], [9.81, 10.069, 13.645], [3.324, 8.626, 15.01], [5.517, 0.749, 17.485], [0.538, 4.045, 13.497], [7.238, 5.341, 14.374], [6.927, 2.84, 12.083], [7.996, 1.233, 12.638], [3.582, 4.459, 16.83], [5.436, 8.644, 14.512], [1.545, 9.987, 13.697], [8.672, 1.743, 20.001], [9.764, 0.106, 15.897], [5.096, 4.304, 17.106], [6.692, 7.071, 13.25], [5.856, 9.244, 16.469], [8.37, 8.214, 19.589], [8.901, 6.351, 15.232], [9.085, 7.083, 16.541], [5.527, 2.832, 17.036], [3.05, 8.168, 20.745], [0.952, 9.42, 15.829]]}, "structure_after_r2SCAN": {"cell_angstrom": [10.5, 10.5, 30.0], "elements": "O O O O O O O O O O Si O O Si O Si O Si Si Si O O Si O Si Si O O O O O O O O O Si Si Si Si O O O O Si Si Si Si O O O O O O Si O Si Si Si O Si Si O O O Si O O O O O O O O O Hf O O Hf O O O O Hf Hf O Hf Hf O O O O O O O Hf Hf Hf O O O Hf O O O O Hf O O O O O Hf Hf O O O O Hf O O O Hf Hf O O Hf Hf O O O Hf O Hf O O Hf Hf O Hf O Hf O O O O O O Lu O Lu Lu O O Lu Lu O Lu P O O O O P O O O", "tags": "1111110101100110011011001100011111101000000011001010110101000101010000002122121222221111211211111221122111122212122222112121221122222111112122111111111111111111111111", "positions_angstrom": [[2.56, 6.077, 14.948], [6.063, 4.656, 12.626], [9.73, 10.109, 11.154], [1.354, 0.545, 10.168], [10.088, 5.125, 11.279], [2.519, 2.45, 11.538], [4.453, 9.65, 7.035], [5.652, 10.345, 13.538], [8.537, 1.467, 6.586], [8.313, 7.009, 10.759], [4.653, 5.422, 12.367], [7.376, 3.233, 5.273], [0.946, 4.693, 7.275], [3.41, 2.796, 12.826], [5.668, 0.242, 10.894], [6.876, 3.673, 9.197], [5.668, 2.308, 6.798], [4.778, 0.364, 12.318], [1.324, 2.127, 10.564], [7.638, 4.477, 6.314], [7.676, 4.505, 10.31], [6.969, 2.139, 9.792], [7.037, 1.801, 6.058], [3.736, 7.984, 9.094], [10.628, 2.409, 18.401], [10.47, 10.3, 9.782], [4.227, 7.091, 6.687], [0.634, 2.072, 6.867], [2.06, 8.692, 7.168], [7.606, 9.235, 12.081], [3.512, 4.386, 12.774], [4.368, 5.856, 10.799], [4.875, 2.075, 12.463], [10.423, 2.564, 11.283], [8.598, 3.803, 12.921], [10.15, 5.696, 7.299], [7.232, 7.757, 11.7], [1.544, 3.213, 7.604], [5.978, 0.838, 9.446], [6.539, 0.26, 5.682], [0.088, 8.867, 9.001], [5.784, 6.479, 8.664], [7.687, 3.846, 7.812], [4.573, 2.698, 7.924], [2.984, 7.271, 14.004], [4.873, 7.077, 9.881], [0.469, 8.68, 7.419], [9.09, 5.178, 6.174], [5.853, 7.92, 10.845], [5.279, 3.87, 8.839], [1.895, 7.872, 13.033], [10.352, 9.984, 6.643], [3.274, 10.433, 12.336], [8.824, 10.201, 12.514], [9.738, 0.863, 8.773], [10.106, 3.826, 12.294], [5.798, 6.813, 7.056], [8.946, 5.622, 10.284], [4.536, 1.378, 8.88], [9.944, 0.983, 7.173], [3.575, 8.362, 7.505], [4.432, 6.778, 13.255], [6.461, 5.6, 6.228], [9.875, 3.877, 18.598], [6.073, 9.755, 6.898], [2.921, 2.268, 14.246], [9.519, 5.755, 8.792], [6.605, 8.215, 6.746], [3.15, 3.108, 7.264], [6.627, 10.364, 8.314], [1.504, 2.949, 9.192], [10.481, 7.232, 6.902], [5.701, 1.139, 22.624], [2.252, 9.895, 18.579], [2.198, 7.86, 24.013], [2.196, 9.114, 22.43], [8.736, 6.281, 17.482], [7.447, 5.275, 22.913], [3.736, 0.075, 20.751], [2.201, 6.388, 22.626], [7.447, 3.9, 24.383], [9.195, 9.116, 22.43], [10.948, 5.277, 22.913], [5.7, 2.608, 24.015], [6.534, 4.999, 15.828], [2.394, 4.004, 20.256], [2.93, 9.191, 16.769], [10.847, 4.8, 20.759], [9.198, 6.391, 22.623], [7.13, 2.551, 20.242], [1.657, 2.356, 19.049], [2.201, 3.862, 22.433], [3.289, 7.395, 17.354], [7.457, 10.172, 20.817], [1.172, 2.815, 14.992], [2.239, 8.858, 20.383], [3.554, 1.005, 18.957], [3.95, 1.46, 24.441], [3.948, 3.901, 24.392], [0.386, 1.136, 14.379], [8.84, 3.449, 20.414], [10.943, 1.462, 24.44], [3.95, 6.712, 24.441], [7.561, 5.027, 20.714], [1.525, 3.942, 16.51], [7.834, 8.239, 17.753], [4.085, 2.841, 19.642], [7.448, 9.152, 24.389], [9.199, 1.144, 22.615], [5.698, 6.39, 22.622], [1.968, 5.257, 18.801], [10.946, 0.026, 22.914], [5.768, 3.995, 20.242], [7.447, 6.709, 24.44], [10.948, 6.712, 24.439], [5.704, 9.115, 22.428], [5.695, 3.863, 22.432], [3.948, 0.026, 22.913], [5.471, 0.304, 18.977], [10.547, 1.662, 16.963], [2.197, 1.138, 22.63], [5.561, 9.257, 20.317], [5.7, 7.86, 24.013], [8.339, 10.236, 17.84], [3.948, 9.153, 24.382], [9.198, 2.61, 24.009], [9.23, 10.057, 19.966], [6.167, 4.532, 18.291], [9.198, 3.868, 22.427], [7.453, 1.459, 24.438], [9.197, 7.86, 24.014], [10.947, 3.903, 24.385], [7.45, 0.023, 22.913], [4.013, 5.044, 20.822], [1.056, 7.352, 20.142], [2.677, 5.534, 16.846], [10.589, 6.086, 19.135], [6.426, 8.08, 19.014], [2.198, 2.611, 24.018], [11.093, 6.542, 17.013], [3.949, 5.273, 22.918], [10.943, 9.153, 24.386], [11.028, 10.179, 20.814], [4.037, 0.398, 16.942], [9.36, 8.168, 16.096], [9.708, 9.573, 13.676], [3.689, 8.542, 14.843], [6.247, 0.543, 17.096], [0.65, 3.984, 13.462], [7.666, 5.313, 14.139], [6.994, 2.655, 12.099], [8.165, 1.135, 12.728], [4.309, 4.327, 16.682], [5.777, 8.501, 14.387], [1.505, 9.883, 13.49], [9.664, 1.625, 19.509], [9.946, -0.133, 15.826], [5.811, 4.101, 16.873], [7.078, 7.086, 13.168], [6.582, 9.056, 16.188], [9.317, 8.204, 19.17], [9.505, 5.872, 15.09], [9.72, 6.689, 16.339], [6.206, 2.641, 16.605], [4.006, 8.044, 20.383], [1.332, 9.514, 15.666]]}, "run_times": ["melt and quench of 2 cells with the learned potential PET-MAD, 64 runs (166 atoms): 4,031 to 7,036 s each on 4 vCPUs (AMD EPYC).", "r²SCAN relaxation, 126 runs (166 atoms): 109 to 1,159 s each on 16 vCPUs (AMD EPYC, Intel Xeon).", "HSE06 single point, 4 runs (166 atoms): 487 to 1,197 s each on 16 vCPUs (AMD EPYC, Intel Xeon)."]}